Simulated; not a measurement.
{"formula": "TiPtCu", "space_group": "Cmcm", "property": "orbital make-up of the electronic states", "method": {"name": "r²SCAN, with Löwdin's projections of the states", "program": "our DFT code", "known_error": "In our tests on 61 crystals, our DFT code and VASP agreed within 0.05 eV on a centre and 1 point on a share nine times in ten, but another choice of orbitals often changes a share by 10 to 60% of itself, and typically moves a centre by 0.1 eV, or by 0.3 for an early metal's d and 0.7 for a metal's p."}, "notes": ["Our DFT code projects the states on free atoms' orbitals, made orthogonal by Löwdin's method, and our own script averages over energy, so counts and shares are approximate.", "A shell's centre is the mean energy of the middle 80% of its filled states, over all its element's atoms, and its marks are the means around their 10% and 90% points. Its count includes its share of the bonds, so a formally empty shell has one too.", "Energies are from the Fermi level, and states are counted down to −12 eV, or −17 for Ti 3d. A shell may have gaps between its marks, so its centre is a mean and needn't be a level. Weight in a distant band can pull a mark far out, and the centre too.", "Densities of states are of both spins, and are converged to about 5%, except beside narrow peaks and in dips. Those at the Fermi level are averaged over about 0.1 eV, so beside a steep edge they take in its tail.", "The rest of the states lies in shells that aren't named, such as most elements' outer s, or in no orbital, as between the atoms. Most metals' empty p shells aren't projected on, so their neighbours' counts and shares take in part of that weight.", "These states are calculated without spin–orbit coupling, which would split Pt 5d."], "values": {"filled_shells": {"Ti 3d": {"electrons_per_atom": 2.9, "centre_eV": -2.56, "lower_mark_eV": -5.7, "upper_mark_eV": -0.3}, "Pt 5d": {"electrons_per_atom": 8.9, "centre_eV": -4.22, "lower_mark_eV": -5.8, "upper_mark_eV": -2.1}, "Cu 3d": {"electrons_per_atom": 9.7, "centre_eV": -3.34, "lower_mark_eV": -4.8, "upper_mark_eV": -2.3}}, "states_at_the_fermi_level_per_eV_per_atom": 0.61, "mean_states_per_eV_per_atom_in_ranges_from_the_fermi_level": {"−1.5 to 0 eV": 0.55, "−0.3 to 0 eV": 0.62, "0 to 0.3 eV": 0.75, "0 to 1.5 eV": 0.99}, "shares_at_the_fermi_level_percent": {"Ti 3d": 67, "Pt 5d": 11, "Cu 3d": 6, "the rest": 16}, "states_at_the_fermi_level_per_eV_per_atom_of_its_element": {"Ti 3d": 1.23, "Pt 5d": 0.2, "Cu 3d": 0.1}}, "structure": {"cell": {"a": 3.694, "b": 11.745, "c": 3.917}, "sites": [["Ti", "4c", 0, 0.0948, 0.25], ["Pt", "4c", 0, 0.4166, 0.25], ["Cu", "4c", 0, 0.7509, 0.25]], "relaxed_in": "r²SCAN", "starting_structure": "a calculated one from the Alexandria database"}, "ground_state": {"method": "r²SCAN", "program": "our DFT code", "energy_above_hull_meV_per_atom": 71, "magnetic_order": "none"}, "notes_on_the_results": {"notes": ["Within 1.5 eV of the Fermi level the density of states, per eV and atom and averaged over about 0.1 eV, is highest (1.37) at the upper end of that range. Within 1.5 eV of the Fermi level it is lowest (0.50) at −1.00 eV.", "The remaining notes are on the crystal's structure and ground state.", "The crystal lies 71 meV per atom above another structure of this formula, one built by analogy with a form of TiNiCu, in space group I4mm."]}, "run_times": {"this_property": ["Our DFT code, r²SCAN single point with density of states (6 atoms, 900 k-points, 6,137-point k-mesh for the density of states): 45 s on 16 vCPUs (Intel Xeon)."]}}